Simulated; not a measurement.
{"property": "adsorption energy", "adsorbate": "EtI", "adsorbate_name": "iodoethane", "adsorbate_formula": "C2H5I", "surface": "bare β-Mo₂N(001)", "series": ["Adsorption of ethyl compounds, EtX, on bare β-Mo₂N(001), changing the head group X"], "definition": "The energy of the slab with one adsorbate, less those of the relaxed clean slab and the free adsorbate, so that a negative one means binding. It has no zero-point, thermal or spin–orbit term.", "method": "Plane-wave PAW DFT, with a dipole correction and Gaussian smearing of 0.2 eV, extrapolated to none. r²SCAN+rVV10 relaxed the slabs at a cutoff of 570 eV with a shifted 2×2 mesh, and their energies are single points with a Γ-centred 3×3 mesh. rev-vdW-DF2 and vdW-DF2 each relaxed the lowest structure and its references again, with no search of its own (so a looser form may be lower in it) and with the slab scaled to its own lattice, at 510 eV (570 for vdW-DF2). The free adsorbate is in a box, at Γ with 0.01 eV of smearing. The DFT code's cutoffs are the middle of a smooth edge, and its single points have its search for lower electronic states. The slab's runs have no spin, though r²SCAN+rVV10 would lower the clean one's free energy at this smearing by 0.04 eV by making it magnetic, which is probably an artefact.", "slab": "The slab was cut from the bulk crystal, with 4 atomic layers. The lowest 2 are held at the bulk's places. The best arrangements from annealing with the learned potential PET-MAD-S were at most 0.01 eV lower in DFT. Its cell has 64 Mo and 32 N, and one adsorbate on one side, which is 0.69 per nm².", "search": "The learned potential PET-MAD with D3 and another learned potential proposed poses from 240 starts and 48 further moves. DFT took a few steps in 13 trials, and went on to relax 7. The search was for the whole molecule, and didn't look for its reactions, whose products may lie much lower. Starts were put in contact, so a barrier may lie between the gas and a structure here.", "known_errors": "Against 5 measured energies of small molecules on RuO₂, IrO₂ and TiN, r²SCAN+rVV10 failed our check. It missed them by 0.47 eV on average (41% of their mean), mostly binding too strongly. The other methods' errors in the energies were 31% in rev-vdW-DF2, 17% in vdW-DF2 and 36% in RPBE. None of those adsorbates had I. Against the RPA on its own structures, on Cu, Ru, Mo and TiN, r²SCAN+rVV10 bound molecules more strongly by 0.42 eV on average (44%, in 38 cases), and atoms and radicals by 0.45 eV (12%, in 17). rev-vdW-DF2 did so by 21% and 13%. In 70 random cases, two searches that were at least as thorough as this one differed by over 0.05 eV in five (by up to 1.2 eV, or about 50%), and in a sixth only one of them found a minimum with the molecule whole. So a lower structure is missed in a few per cent or more. In 25 cases, 1.3 to 2 times the area moved the energy by 0.02 eV on average (1%), and 0.19 at most. On ten metallic faces two more held layers moved CO's and O's energies by 0.06 eV on average (2%), and by 0.13 at most.", "notes": ["The energies here count from a higher, metastable form."], "adsorption_energy_eV": {"r²SCAN+rVV10": -1.27, "rev-vdW-DF2": -1.17, "vdW-DF2": -0.85}, "agreement": "The 3 functionals agree on the sign. They span 0.42 eV, or 33% of r²SCAN+rVV10's value.", "lower_product_from_another_start": {"about": "So in r²SCAN+rVV10 the whole adsorbate is at best metastable. The barrier to this wasn't calculated and may be high, and other products may lie lower.", "binding": "It is split into C2H5 (bonded to the surface's Mo) and I (bonded to the surface's Mo). Within the adsorbate 1 I–C bond opened.", "energy_from_the_same_zero_eV": {"r²SCAN+rVV10": -3.4, "rev-vdW-DF2": -3.04, "vdW-DF2": -2.48}}, "log10_of_the_desorption_rate_per_s": {"about": "Only an estimate, which takes the binding energy for the barrier. Its prefactor of 1e16 per second is assumed, and could be off by two or three powers of ten. Each 0.1 eV of error in the energy is about another, and r²SCAN+rVV10 mostly binds too strongly, so the true rate is probably higher, and may lie outside the range. A reaction may come first.", "150 °C": {"r²SCAN+rVV10": 1, "range_over_the_functionals": [1, 6]}, "300 °C": {"r²SCAN+rVV10": 5, "range_over_the_functionals": [5, 9]}}, "in_r²SCAN+rVV10": {"geometry": {"about": "A bond here is a distance within 0.4 Å of the sum of two covalent radii, or 0.3 Å with H.", "binding": "Its I is bonded to 2 Mo of the surface.", "bonds_to_the_surface": {"adsorbate I (which had bonds to 1 C) to surface Mo (which had 3 N among its neighbours)": {"ang": [2.87], "bond_index_ICOBI": [0.35]}, "adsorbate I (which had bonds to 1 C) to surface Mo (which had 2 N among its neighbours)": {"ang": [2.93], "bond_index_ICOBI": [0.28]}}, "height_of_its_lowest_I_over_the_outermost_Mo_and_N_ang": 2.19, "its_most_changed_bonds_free_and_adsorbed_ang": {"I–C": [[2.167, 2.335]], "C–C": [[1.508, 1.496]], "C–H": [[1.089, 1.097], [1.089, 1.094], [1.086, 1.088], [1.094, 1.095]]}, "largest_move_in_the_slab_but_for_H_ang": {"N": 0.17}, "shortest_distance_to_its_periodic_images_ang": 8.67}, "parts_of_the_energy_eV": {"straining_the_slab": 0.16, "straining_the_adsorbate": 0.13, "joining_the_two_in_those_shapes": -1.56}, "rVV10's_term_within_the_whole_eV": -0.43, "bader_charges_e": {"net_on_the_adsorbate's_atoms": -0.21, "at_its_closest_bonds_before_and_after": {"surface Mo (which had 3 N among its neighbours)": [0.94, 0.93], "adsorbate I (which had bonds to 1 C)": [-0.04, -0.16], "surface Mo (which had 2 N among its neighbours)": [0.62, 0.67]}}, "dipole_of_the_free_adsorbate_debye": 2.11, "work_function_clean_and_covered_eV": [3.79, 3.39], "d_band_centre_of_the_clean_site_from_the_fermi_level_eV": {"Mo": -0.35}, "structure": {"about": "In Å, from the slab's nearest atom, with z along the outward normal.", "cell_ang": [[12.014, 0.0, 0.0], [0.0, 12.014, 0.0], [0.0, 0.0, 27.0]], "adsorbate": ["C -2.08 -1.24 3.56", "C -0.69 -1.41 4.10", "I 0.81 -1.51 2.31", "H -2.80 -1.12 4.38", "H -2.39 -2.10 2.97", "H -2.16 -0.35 2.92", "H -0.50 -2.35 4.60", "H -0.31 -0.56 4.66"], "nearest_atoms_of_the_slab": ["Mo 0.00 0.00 0.00", "Mo -0.07 -2.95 -0.09", "N -1.64 -1.48 0.11", "Mo -3.10 0.01 -0.12", "Mo -3.15 -3.04 -0.03", "Mo 2.91 -2.97 -0.03", "Mo 2.93 0.01 -0.12", "N 1.42 -4.52 0.25", "N 1.44 1.56 0.26", "N -4.59 1.53 0.29"]}}, "as_the_other_functionals_relaxed_it": {"rev-vdW-DF2": {"lattice_longer_by_percent": 0.3, "bond_from_its_I_to_Mo_ang": 2.87}, "vdW-DF2": {"lattice_longer_by_percent": 2.9, "binding": "Its I is bonded to 1 Mo of the surface.", "bond_from_its_I_to_Mo_ang": 2.92}}, "orbital_levels_from_the_vacuum_eV": {"about": "An empty level within 1.2 eV of the vacuum is left out.", "r²SCAN+rVV10": {"free_adsorbate": {"highest_filled": -6.31, "lowest_empty": -1.49}}}, "runs_below": "They are those on the slab with its adsorbate, and any that ran out of memory. The references' had like inputs, and are left out with their warnings. The first steps were stopped after six on purpose, which the DFT code can call a failure.", "run_times": ["relaxations with a learned potential, and not DFT (104 atoms): 14 s on one shared H100.", "search for poses with the learned potential PET-MAD-S 1.6.0 and D3 (104 atoms): 1,248 s on 16 vCPUs (AMD EPYC).", "r²SCAN+rVV10 first steps from several poses in the DFT code, 4 runs (104 atoms): 564 to 2,391 s each on 8 vCPUs (AMD EPYC, Intel Xeon).", "r²SCAN+rVV10 relaxation, 7 runs (104 atoms): 136 to 1,823 s each on 8 vCPUs (AMD EPYC, Intel Xeon).", "r²SCAN+rVV10 single point, 3 runs (104 atoms): 270 to 471 s each on 16 vCPUs (AMD EPYC).", "rev-vdW-DF2 relaxation, 2 runs (104 atoms): 1,322 to 1,954 s each on 8 vCPUs (Intel Xeon).", "rev-vdW-DF2 single point, 2 runs (104 atoms): 85 to 167 s each on 16 vCPUs (AMD EPYC, Intel Xeon).", "vdW-DF2 relaxation, 2 runs (104 atoms): 608 to 2,502 s each on 8 vCPUs (Intel Xeon).", "vdW-DF2 single point, 2 runs (104 atoms): 112 to 235 s each on 16 vCPUs (AMD EPYC, Intel Xeon)."]}